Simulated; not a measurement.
{"material": "amorphous La₅₄Si₂₈Ta₁₈ oxide", "family": "amorphous high-κ oxides", "design": {"base": "La", "second": "Si", "second_percent": 28, "third": "Ta", "third_percent": 18, "fourth": null, "fourth_percent": 0, "nitrogen": 0}, "nominal_atomic_percent": {"La": 19.15, "O": 64.54, "Si": 9.93, "Ta": 6.38}, "method": "The learned potential PET-MAD-S 1.6 cooled 6 melts of about 100 atoms (starting temperature 3600 to 4300 K) at 80 to 94 K/ps, with its pressure corrected to DFT's, to 45% of their starting temperature, and then to 300 K in a few ps. r²SCAN+rVV10 then relaxed each glass's atoms and volume at 0 K. Springs kept the hot anions from pairing. So fast a quench leaves more disorder than a real glass has, and the composition may really crystallise or unmix. VASP then calculated the cells in r²SCAN+rVV10 at one k-point, without spin. A cell counts as relaxed if no force is over 0.15 eV/Å. A learned potential proposes how the ions follow a strain or a field, and directions in which it slides are pinned. That can leave one cell's modulus a fifth too high. The moduli are Voigt's averages, an upper bound. Neighbours are counted within 1.32 times the cation's usual distance to its three nearest anions, and their means are over the cations. The mean bond length averages each kind of bond's median. The formation energy is from the elements' crystals and molecules, whose runs had their own cutoff and k-meshes, with no correction. The electrons' responses are plain r²SCAN's. The spectrum is of independent electrons on a finer mesh, with the empty bands raised by HSE06's shift. Tauc's line is fitted where α is 30,000 to 200,000 per cm, and no gap is given where it ends well below the cells' lowest transitions. The index is at 633 nm, from ε∞ in a finite field, with that spectrum's dispersion.", "check_against_measurements": {"summary": "Against measurements on dense films and bulk glasses of oxides and oxynitrides, this method's mean error, and its root-mean-square error in a change, were: density 1% low and 5% (45 cases); Young's modulus 18% low and 21% (29 cases); index 1% high and 3% (34 cases); dielectric constant κ 3% low and 37% (76 cases); Tauc gap 13% low and 23% (31 cases, and 1 with no value). Over amorphous materials of all sorts, they were 1% high and 2% for 50 bond lengths, and 1% high and 13% for 53 coordination numbers. No formation energy or thermal conductivity was compared.", "properties": {"density": {"bar": "met", "least_change_taken_as_resolved": "12%"}, "Young's modulus": {"bar": "missed, with an error in a change of 21% (23% among films), against a bar of 11% and 64% for predicting no change", "least_change_taken_as_resolved": "26%"}, "refractive index": {"bar": "missed, with an error in a change of 4.1% among films, against a bar of 3.5% and 19% for predicting no change", "least_change_taken_as_resolved": "7%"}, "dielectric constant κ": {"bar": "missed, with an error in a change of 37% (45% among films), against a bar of 15% and 90% for predicting no change", "least_change_taken_as_resolved": "57%"}, "Tauc gap": {"bar": "missed, with an error in a change of 23%, against a bar of 9% and 39% for predicting no change", "least_change_taken_as_resolved": "26%"}, "mean bond length": {"bar": "missed, with an error in a change of 2.7% among films, against a bar of 2% and 22% for predicting no change", "least_change_taken_as_resolved": "4%"}, "mean coordination number": {"bar": "missed, with an error in a change of 13% (15% among films), against a bar of 10% and 69% for predicting no change", "least_change_taken_as_resolved": "17%"}}}, "known_limit": "In the comparison with measurements, five of nine films with much La or Zr had a calculated κ of 1.6 to 1.8 times the measured one, though two of LaLuO₃ had a third too little. So a rise in κ that comes from adding either may not be real.", "density_g_per_cm3": {"mean": 5.774, "standard_error": 0.051, "cells": 6}, "youngs_modulus_gpa": {"mean": 81.435, "standard_error": 2.085, "cells": 6}, "refractive_index": {"mean": 1.931, "standard_error": 0.011, "cells": 4}, "static_dielectric_constant": {"mean": 17.219, "standard_error": 1.14, "cells": 4}, "tauc_gap_ev": {"mean": 5.478, "standard_error": 0.088, "cells": 4}, "mean_coordination": {"mean": 6.075, "standard_error": 0.045, "cells": 6}, "mean_bond_length_angstrom": {"mean": 2.256, "standard_error": 0.008, "cells": 6}, "formation_energy_ev_per_atom": {"mean": -3.473, "standard_error": 0.006, "cells": 6}, "reuss_lower_bound_on_youngs_modulus_gpa": 70.855, "neighbours": {"La": {"O": {"number": 7.353, "median_distance_angstrom": 2.507}}, "O": {"La": {"number": 2.193, "median_distance_angstrom": 2.507}, "Si": {"number": 0.617, "median_distance_angstrom": 1.634}, "Ta": {"number": 0.532, "median_distance_angstrom": 1.943}}, "Si": {"O": {"number": 4.0, "median_distance_angstrom": 1.634}}, "Ta": {"O": {"number": 5.447, "median_distance_angstrom": 1.943}}}, "spectrum": {"note": "Near and below the gap it includes the defect states that so fast a quench leaves.", "photon_energy_ev": [4.5, 5.0, 5.5, 6.0, 6.5, 7.0, 7.5, 8.0, 8.5], "epsilon_2": [0.0, 0.001, 0.05, 0.4, 1.421, 2.894, 3.588, 3.5, 3.45]}, "notes_on_the_results": {"remarks": ["HSE06's highest filled and lowest empty levels at Γ, which may be a defect's, lie 5.51, 5.03, 5.00, 5.13 eV apart in the cells. It puts the six levels on each side of the gap 1.14 eV further apart, on average, than r²SCAN does.", "Tauc's line is fitted to the cells' mean r²SCAN spectrum of independent electrons, raised by that much, where α is 30,000 to 200,000 cm⁻¹. α first reaches 10,000 cm⁻¹ at 5.60 eV and 100,000 cm⁻¹ at 6.25 eV.", "The cells' own indices are 1.905, 1.938, 1.957, 1.922, and those cells' mean density is 5.830 g/cm³."]}, "run_times": ["melt and quench on the learned potential PET-MAD-S 1.6 (with VASP's single points, to correct its pressure), 6 runs (96 to 102 atoms): 4,219 to 5,852 s each on 4 vCPUs (Intel Xeon).", "r²SCAN+rVV10 relaxation in VASP, 6 runs (96 to 102 atoms): 392 to 2,679 s each on 16 vCPUs (AMD EPYC, Intel Xeon).", "r²SCAN response to a field in VASP, 4 runs (101 to 102 atoms): 1,836 to 4,658 s each on 16 vCPUs (AMD EPYC, Intel Xeon).", "r²SCAN+rVV10 force constants in VASP, 4 runs (101 to 102 atoms): 759 to 1,342 s each on 16 vCPUs (AMD EPYC).", "r²SCAN+rVV10 elastic constants in VASP, 6 runs (96 to 102 atoms): 1,430 to 4,314 s each on 16 vCPUs (AMD EPYC, Intel Xeon).", "HSE06 levels in VASP, 4 runs (101 to 102 atoms): 281 to 491 s each on 16 vCPUs (AMD EPYC, Intel Xeon).", "r²SCAN optical spectrum in VASP, 4 runs (101 to 102 atoms): 1,002 to 1,292 s each on 16 vCPUs (AMD EPYC, Intel Xeon)."]}